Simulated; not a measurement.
{"case": "S in place of Si at the interface of TiN(001) on Si(001)", "method": "The results below are calculated by density functional theory, and not measured. Each follows the name of its functional. The learned potential PET-MAD relaxed 184 starting structures. From its lowest, undistorted sites and displacements of the best, r²SCAN in our DFT code (PAW, 500 eV, Gaussian smearing of 0.1 eV) relaxed 23 to 0.02 eV/Å on a shifted 3×3 k-mesh, and gave the listed sites' values on 5×5. The slab has a dipole correction. Its two ends are held, at the distance that PET-MAD's relaxation or else the clean cell gave, unless r²SCAN's stress across it was over 0.3 GPa and so reset that. HSE06, also in our DFT code, ran on the whole cell at r²SCAN's structures. Its value is its difference from r²SCAN on 2×2, added to r²SCAN's. Taking that on 2×2 with another shift instead moves the energies and shifts that are given by up to 0.04 eV. For 3 of HSE06's sites our DFT code warned that a state with a gap or unpaired electrons might lie lower, which wasn't pursued. Band edges are the bulk crystal's in the same functional, placed in the cell by the potential at its atoms. For the lower density, only each region's lowest site, and any undistorted rival of a distorted one, were relaxed again by r²SCAN in a wider cell, with spin where they had it and values on 3×3. The meshes leave a change of under about 0.03 eV between the densities unresolved. A site has spin only where a moment is given. Nothing has spin–orbit coupling.", "check_against_measurements": "This method failed its check against measurements: r²SCAN missed 14 segregation and partition energies at silicides and germanides by 0.46 eV (root mean square), against 0.28 eV for guessing zero, though nearly all of those rest on one study each and about half weren't at equilibrium. Its shifts at the lowest site missed 22 measured changes in the effective barrier, mostly at unknown densities of dopant, by 0.26 eV, against 0.29 eV for guessing no change, and had the right sign for only 11 of the 15 that were 0.1 eV or more. No measurement tested the segregation energy from the semiconductor's interior, which site is lowest, the barriers themselves, or any value in HSE06 or at the lower density.", "numerical_checks": "In 24 cases at contacts, r²SCAN single points in VASP came within 0.08 eV of our DFT code's for one segregation energy each and any shift, and a finer k-mesh moved those by up to 0.04 eV. A longer search found no lower site for that energy but for a form of Se in Si that only a dense sheet can take. A slab thinner by a fifth moved four dopants' energies at one contact by up to 0.07 eV from the semiconductor's interior and 0.13 eV from the metal's.", "limits": "This is one ordered interface at 0 K, with one dopant atom in each cell. It has no steps, dislocations, vacancies, clusters or second phases, which can dominate a real sample, and nothing tests whether so much of the dopant would dissolve.", "interface": "Calculated figures here are r²SCAN's, unless another method is named. TiN (rock salt, space group Fm-3m, with a = 4.23 Å before straining) is laid with its (001) face on Si(001), and its [1 0 0] direction along the semiconductor's [3 1 0]. The semiconductor has r²SCAN's own lattice, and the contact is strained to fit it, by +1.7% both along that direction and across it. That leaves it under a mean tension of 7.1 GPa, which a relaxed film lacks. That stress lowers a dopant's energy inside the contact by about 0.22 eV for each 5 Å³ that it adds, and does the opposite for one that shrinks the crystal. This orientation was picked because it fits a small cell, and needn't be the one in which a real film grows. The Si ends in a plane of 5 Si, with 2 bonds between those atoms. The next plane has 8 Ti and 8 N, and the one over it 8 Ti and 8 N. The bonds from the semiconductor to the contact, up to 1.2 times the sum of the covalent radii, are 6 Si–Ti of 2.56 to 2.91 Å and 2 Si–N of 1.84 to 1.86 Å. The slab has 30 Å of the semiconductor under 15 Å of the contact. The contact's far face is held on the strained crystal's sites, and is bare. Hydrogen closes every bond of the semiconductor's far face. The learned potential PET-MAD searched over where the contact begins and how the two lie, and r²SCAN relaxed 2 of its lowest structures. The lowest of those was taken. Short anneals with that potential then found no lower arrangement of the same atoms, and in r²SCAN another is only 0.18 eV higher. The search may have missed a lower structure, and kept only abrupt ones, so any mixing or further reaction of the two crystals is left out. The structure wasn't compared with a measured one.", "definitions": "The segregation energy is that of the cell with S on the lowest site found at the interface, less that with it on the lowest found in one side's interior, both in place of Si. It is negative where the dopant prefers the interface, which reaches from about 4.0 Å under the boundary to 4.3 Å over it. The boundary is the height at which Si, below, meets TiN. The energies in sites count from that lowest site at the interface. Every cell is neutral and has one dopant, so in an interior too the dopants form a sheet. Its carriers can pass to the other side, 1 to 2 nm away, so that reference isn't a bulk crystal's at a set Fermi level. The shift is the doped cell's barrier for electrons less the clean cell's, from the electrostatic potential at the deep atoms of each side, so that it includes any band bending in the first 1 to 2 nm. The barrier for holes changes by as much the other way. A barrier lies between the Fermi level and a band edge of bulk Si, and is negative where the Fermi level is in that band. S was also tried as an interstitial, with DFT only where the potential put that near the lowest. Sites that replace different atoms are compared at the chemical potentials that the crystals Si and TiN set. It wasn't tried in place of Ti or N, where it may lie lower.", "warnings": ["HSE06 had a coarse k-mesh here, on which other contacts' shifts were up to about 0.1 eV off.", "Some of these results are doubtful; see the notes after them."], "dopant_density_in_1e14_per_cm2": 1.35, "segregation_energy_eV": {"from the interior of Si": {"r2SCAN": -3.21, "HSE06": -3.41}}, "electron_barrier_shift_eV": {"r2SCAN": 0.04, "HSE06": 0.03}, "lowest_site_at_the_interface": {"relaxed_in": "r2SCAN", "place": "the first atomic layer of Si", "sort": "in place of Si", "height_over_the_boundary_A": -1.4, "neighbours": "2 Si at 2.20 to 2.26 Å and 1 Ti at 2.86 Å", "replaces_atom": 110, "moved_off_that_site_A": 0.9}, "barriers_eV": {"r2SCAN": {"clean": {"for electrons": 0.54, "for holes": 0.24}, "doped": {"for electrons": 0.58, "for holes": 0.2}}, "HSE06": {"clean": {"for electrons": 0.68, "for holes": 0.47}, "doped": {"for electrons": 0.71, "for holes": 0.44}}}, "at_a_lower_density_in_r2SCAN": {"dopant_density_in_1e14_per_cm2": 0.67, "segregation_energy_eV": {"from the interior of Si": -2.99}, "electron_barrier_shift_eV": 0.02, "neighbours_at_the_interface": "2 Si at 2.20 to 2.26 Å and 1 Ti at 2.86 Å"}, "sites": [{"relaxed_in": "r2SCAN", "place": "the interior of Si", "sort": "in place of Si", "height_over_the_boundary_A": -16.0, "neighbours": "4 Si at 2.45 to 2.47 Å", "replaces_atom": 54, "counts_as_the_interface": false, "energy_eV": {"r2SCAN": 3.21, "HSE06": 3.41}, "raises_the_upper_ends_levels_against_the_lowers_by_eV": {"r2SCAN": 0.51}}, {"relaxed_in": "r2SCAN", "place": "the seventh atomic layer of Si", "sort": "in place of Si", "height_over_the_boundary_A": -9.2, "neighbours": "4 Si at 2.44 to 2.47 Å", "replaces_atom": 69, "counts_as_the_interface": false, "energy_eV": {"r2SCAN": 3.13}, "raises_the_upper_ends_levels_against_the_lowers_by_eV": {"r2SCAN": 0.49}}, {"relaxed_in": "r2SCAN", "place": "the third atomic layer of Si", "sort": "in place of Si", "height_over_the_boundary_A": -4.1, "neighbours": "3 Si at 2.25 to 2.29 Å", "replaces_atom": 113, "largest_move_of_another_atom_A": 0.7, "counts_as_the_interface": true, "energy_eV": {"r2SCAN": 1.88, "HSE06": 1.95}, "electron_barrier_shift_eV": {"r2SCAN": -0.48, "HSE06": -0.55}}, {"relaxed_in": "r2SCAN", "place": "the first atomic layer of Si", "sort": "in place of Si", "height_over_the_boundary_A": -1.4, "neighbours": "3 Si at 2.29 to 2.46 Å and 1 Ti at 2.67 Å", "replaces_atom": 115, "counts_as_the_interface": true, "energy_eV": {"r2SCAN": 0.68}, "electron_barrier_shift_eV": {"r2SCAN": -0.49}}, {"relaxed_in": "r2SCAN", "place": "the first atomic layer of Si", "sort": "in place of Si", "height_over_the_boundary_A": -1.4, "neighbours": "3 Si at 2.32 to 2.43 Å and 1 Ti at 2.64 Å", "replaces_atom": 125, "counts_as_the_interface": true, "energy_eV": {"r2SCAN": 0.77}, "electron_barrier_shift_eV": {"r2SCAN": -0.47}}, {"relaxed_in": "r2SCAN", "place": "the first atomic layer of Si", "sort": "in place of Si", "height_over_the_boundary_A": -1.4, "neighbours": "2 Si at 2.20 to 2.26 Å and 1 Ti at 2.86 Å", "replaces_atom": 110, "moved_off_that_site_A": 0.9, "counts_as_the_interface": true, "energy_eV": {"r2SCAN": 0.0, "HSE06": 0.0}, "electron_barrier_shift_eV": {"r2SCAN": 0.04, "HSE06": 0.03}}, {"relaxed_in": "r2SCAN", "place": "the first atomic layer of Si", "sort": "in place of Si", "height_over_the_boundary_A": -1.3, "neighbours": "2 Si at 2.24 to 2.27 Å and 2 Ti at 2.79 to 2.85 Å", "replaces_atom": 120, "largest_move_of_another_atom_A": 0.9, "counts_as_the_interface": true, "energy_eV": {"r2SCAN": 0.66}, "electron_barrier_shift_eV": {"r2SCAN": -0.16}}], "change_in_an_electrons_potential_energy": {"about": "In r²SCAN, with the dopant on that lowest site: the median over the other atoms in slices of 4 Å, against the deep atoms of Si.", "height_over_the_boundary_A": [-30, -26, -21, -18, -15, -11, -6, -3, 2, 6, 11, 15], "eV": [0.0, 0.0, 0.0, 0.0, 0.0, 0.0, 0.0, -0.03, -0.06, -0.04, -0.04, -0.04]}, "structures": {"about": "Cartesian positions in Å, both relaxed in r²SCAN. The doped one has the lowest site at the interface, and began from PET-MAD's relaxed structure. Atoms count from 1.", "cell": [[3.8496, 7.6993, 0.0], [-7.6993, 3.8496, 0.0], [0.0, 0.0, 61.0836]], "boundary_z": 38.74, "held_atoms": [1, 2, 9, 10, 17, 18, 25, 26, 33, 34, 41, 42, 43, 44, 45, 46, 47, 48, 49, 50, 180, 181, 182, 183, 190, 191, 192, 193, 200, 201, 202, 203, 210, 211, 212, 213, 220, 221, 222, 223, 230, 231, 232, 233, 240, 241, 242, 243, 250, 251, 252, 253], "clean": ["Si 1.914 4.133 7.873", "Si -3.861 3.785 9.159", "Si -3.861 5.714 10.517", "Si -1.936 1.902 11.876", "Si -1.936 3.827 13.236", "Si -3.861 11.524 14.596", "Si -0.011 1.899 15.957", "Si -1.936 9.599 17.317", "Si 1.914 7.982 7.873", "Si -3.861 7.634 9.159", "Si -3.861 9.564 10.517", "Si -1.936 5.752 11.876", "Si -1.936 7.677 13.236", "Si -0.011 3.824 14.596", "Si -0.011 5.749 15.957", "Si -5.786 5.750 17.317", "Si -1.936 4.133 7.873", "Si -3.861 11.484 9.159", "Si -0.011 1.864 10.517", "Si -1.936 9.601 11.876", "Si -5.786 3.827 13.236", "Si -0.011 7.674 14.596", "Si -0.011 9.599 15.957", "Si 1.914 5.750 17.317", "Si -1.936 7.982 7.873", "Si -0.011 3.785 9.159", "Si -0.011 5.714 10.518", "Si -5.786 5.752 11.876", "Si 1.914 3.827 13.236", "Si -3.861 3.824 14.596", "Si -3.861 5.749 15.957", "Si -1.936 1.900 17.317", "Si -5.786 4.133 7.873", "Si -0.011 7.634 9.159", "Si -0.011 9.563 10.517", "Si 1.914 5.752 11.876", "Si 1.914 7.677 13.236", "Si -3.861 7.674 14.596", "Si -3.861 9.599 15.957", "Si -1.936 5.750 17.317", "H 1.915 5.606 7.671", "H -5.786 7.416 6.500", "H -1.936 1.756 7.670", "H 1.914 7.415 6.500", "H -1.935 3.566 6.500", "H -1.937 5.606 7.671", "H -1.935 9.455 7.669", "H -1.936 7.415 6.500", "H -5.785 5.606 7.670", "H -5.785 3.566 6.500", "Si -5.786 3.825 18.677", "Si -0.011 7.674 20.039", "Si -0.011 9.599 21.399", "Si 1.915 5.751 22.760", "Si 1.915 7.676 24.121", "Si -3.861 7.675 25.482", "Si -3.862 9.599 26.844", "Si -1.931 5.741 28.196", "Si -1.934 7.659 29.558", "Si -0.016 3.816 30.934", "Si 1.914 3.825 18.678", "Si -3.861 3.825 20.038", "Si -3.861 5.749 21.398", "Si -1.936 1.901 22.760", "Si -1.936 3.825 24.122", "Si -3.859 11.525 25.483", "Si -0.005 1.902 26.842", "Si -1.939 9.595 28.207", "Si -5.783 3.824 29.566", "Si -0.009 7.675 30.918", "Si 1.913 7.675 18.677", "Si -3.861 7.674 20.038", "Si -3.861 9.600 21.397", "Si -1.937 5.749 22.760", "Si -1.938 7.676 24.118", "Si -0.008 3.824 25.478", "Si -0.011 5.751 26.834", "Si -5.781 5.755 28.209", "Si 1.908 3.840 29.565", "Si -3.853 3.817 30.923", "Si -1.936 3.825 18.677", "Si 3.838 7.675 20.037", "Si -0.012 1.901 21.398", "Si -1.937 9.600 22.758", "Si -5.787 3.825 24.118", "Si -0.014 7.677 25.477", "Si -0.017 9.600 26.839", "Si 1.908 5.758 28.200", "Si 1.912 7.689 29.554", "Si -3.861 7.680 30.913", "Si -1.936 7.675 18.678", "Si -0.011 3.826 20.038", "Si -0.011 5.750 21.400", "Si -5.786 5.750 22.758", "Si -5.783 7.674 24.118", "Si -3.864 3.826 25.480", "Si -3.860 5.749 26.842", "Si -1.937 1.904 28.191", "Si -1.932 3.818 29.560", "Si 3.833 7.691 30.916", "Si -0.006 5.750 32.273", "Si -5.789 5.695 33.697", "Si -5.741 7.621 35.017", "Si -3.733 3.901 36.482", "Si -2.963 5.871 37.786", "Si -0.008 9.591 32.292", "Si 1.953 5.672 33.599", "Si 1.962 7.546 34.968", "Si -3.819 7.685 36.459", "Si -4.519 9.461 37.886", "Si -3.897 5.752 32.265", "Si -1.945 1.863 33.666", "Si -1.974 3.901 34.882", "Si 3.793 7.596 36.510", "Si -0.721 1.951 37.392", "Si -3.832 9.616 32.261", "Si -1.969 5.829 33.581", "Si -1.963 7.769 34.954", "Si -0.063 3.838 36.191", "Si -0.361 5.757 37.490", "Si -0.013 1.894 32.314", "Si -1.927 9.694 33.662", "Si -5.761 3.837 35.187", "Si -0.009 7.681 36.215", "Si -3.103 1.850 37.394", "Ti -3.265 11.116 39.940", "N -3.273 6.156 39.576", "Ti -4.254 9.092 41.889", "N -4.216 4.264 41.935", "Ti -5.172 7.151 44.004", "N -1.339 10.040 44.079", "Ti -2.174 8.205 39.939", "N -2.282 3.321 39.925", "Ti -3.243 6.187 41.915", "N 0.590 9.084 41.991", "Ti -4.233 4.269 44.041", "N -0.373 7.150 44.073", "Ti 0.635 9.079 39.910", "N 0.604 4.201 39.901", "Ti -0.355 7.158 41.972", "N -0.377 2.329 41.990", "Ti -1.345 5.231 44.060", "N 2.508 8.107 44.085", "Ti 1.414 6.198 39.751", "N -6.136 5.215 39.842", "Ti 0.592 4.277 41.978", "N -3.269 11.005 41.937", "Ti -0.367 2.331 44.083", "N -4.231 9.076 44.028", "Ti -5.302 7.080 39.928", "N -1.349 10.057 39.869", "Ti -6.168 5.240 41.971", "N -2.304 8.118 41.919", "Ti -3.266 10.995 44.045", "N -3.260 6.191 44.039", "Ti -4.230 4.161 39.938", "N -0.396 7.240 39.908", "Ti -1.325 10.029 41.971", "N -1.330 5.224 41.949", "Ti -2.305 8.112 44.018", "N -2.299 3.304 44.088", "Ti -1.272 5.145 39.907", "N 2.490 8.087 39.914", "Ti -2.272 3.283 42.001", "N 1.547 6.181 41.914", "Ti 0.589 9.085 44.088", "N 0.589 4.263 44.076", "Ti -0.381 2.341 39.912", "N -4.165 9.104 39.673", "Ti 2.481 8.090 41.983", "N -5.184 7.148 41.913", "Ti 1.546 6.180 44.089", "N -6.149 5.225 44.077", "Ti -6.142 5.226 46.181", "N -2.302 8.113 46.146", "Ti -3.265 11.001 48.260", "N -3.265 6.190 48.271", "Ti -4.226 9.077 50.367", "N -4.226 4.264 50.373", "Ti -5.188 7.151 52.482", "N -1.338 10.038 52.482", "Ti -6.150 5.226 54.584", "N -2.300 8.113 54.584", "Ti -1.346 10.042 46.184", "N -1.339 5.227 46.161", "Ti -2.299 8.114 48.263", "N -2.303 3.304 48.284", "Ti -3.263 6.188 50.359", "N 0.586 9.075 50.373", "Ti -4.225 4.263 52.482", "N -0.376 7.151 52.482", "Ti -1.338 10.038 54.584", "N -1.338 5.226 54.584", "Ti -2.306 3.307 46.174", "N 1.550 6.188 46.165", "Ti 0.587 9.073 48.261", "N 0.589 4.264 48.280", "Ti -0.374 7.151 50.381", "N -0.375 2.339 50.373", "Ti -1.338 5.226 52.482", "N 2.512 8.113 52.482", "Ti -2.300 3.301 54.584", "N 1.549 6.188 54.584", "Ti 2.517 8.108 46.173", "N -5.186 7.152 46.142", "Ti 1.548 6.187 48.251", "N -6.147 5.226 48.279", "Ti 0.587 4.264 50.379", "N -3.262 11.000 50.373", "Ti -0.376 2.339 52.482", "N -4.225 9.076 52.482", "Ti 2.512 8.113 54.584", "N -5.188 7.151 54.584", "Ti -4.223 9.068 46.177", "N -4.225 4.265 46.152", "Ti -5.189 7.150 48.266", "N -1.340 10.038 48.279", "Ti -6.152 5.225 50.368", "N -2.301 8.113 50.373", "Ti -3.263 11.000 52.482", "N -3.263 6.188 52.482", "Ti -4.225 9.076 54.584", "N -4.225 4.264 54.584", "Ti -3.266 6.192 46.184", "N 0.586 9.075 46.175", "Ti -4.225 4.263 48.262", "N -0.379 7.150 48.282", "Ti -1.337 10.037 50.367", "N -1.339 5.226 50.372", "Ti -2.300 8.113 52.482", "N -2.300 3.301 52.482", "Ti -3.263 6.188 54.584", "N 0.587 9.076 54.584", "Ti -0.383 7.153 46.168", "N -0.375 2.338 46.175", "Ti -1.338 5.227 48.262", "N 2.513 8.112 48.284", "Ti -2.300 3.300 50.382", "N 1.549 6.188 50.369", "Ti 0.587 9.076 52.482", "N 0.587 4.263 52.482", "Ti -0.376 7.151 54.584", "N -0.376 2.339 54.584", "Ti 0.592 4.261 46.172", "N -3.265 10.998 46.151", "Ti -0.376 2.342 48.261", "N -4.224 9.073 48.274", "Ti 2.510 8.113 50.382", "N -5.187 7.150 50.374", "Ti 1.549 6.188 52.482", "N -6.150 5.226 52.482", "Ti 0.587 4.264 54.584", "N -3.263 11.000 54.584"], "doped": ["Si 1.914 4.133 7.584", "Si -3.861 3.785 8.870", "Si -3.867 5.719 10.232", "Si -1.944 1.927 11.592", "Si -1.949 3.857 12.955", "Si -3.875 11.569 14.317", "Si -0.030 1.950 15.680", "Si -1.957 9.666 17.043", "Si 1.914 7.982 7.584", "Si -3.861 7.634 8.870", "Si -3.867 9.569 10.231", "Si -1.944 5.777 11.592", "Si -1.949 7.707 12.955", "Si -0.025 3.870 14.317", "Si -0.030 5.800 15.680", "Si -5.807 5.816 17.043", "Si -1.936 4.133 7.584", "Si -3.861 11.484 8.870", "Si -0.017 1.870 10.231", "Si -1.944 9.626 11.592", "Si -5.798 3.857 12.955", "Si -0.025 7.720 14.317", "Si -0.030 9.650 15.680", "Si 1.893 5.816 17.043", "Si -1.936 7.982 7.584", "Si -0.011 3.785 8.870", "Si -0.017 5.719 10.232", "Si -5.793 5.777 11.592", "Si 1.901 3.857 12.955", "Si -3.875 3.870 14.317", "Si -3.880 5.800 15.680", "Si -1.957 1.967 17.043", "Si -5.786 4.133 7.584", "Si -0.011 7.634 8.870", "Si -0.017 9.569 10.231", "Si 1.906 5.777 11.592", "Si 1.901 7.707 12.955", "Si -3.875 7.720 14.317", "Si -3.880 9.650 15.680", "Si -1.957 5.816 17.043", "H 1.915 5.606 7.382", "H -5.786 7.416 6.211", "H -1.936 1.756 7.380", "H 1.914 7.415 6.211", "H -1.935 3.566 6.211", "H -1.937 5.606 7.382", "H -1.935 9.455 7.380", "H -1.936 7.415 6.211", "H -5.785 5.606 7.381", "H -5.785 3.566 6.211", "Si -5.812 3.897 18.406", "Si -0.038 7.763 19.769", "Si -0.043 9.693 21.133", "Si 1.880 5.859 22.496", "Si 1.875 7.790 23.859", "Si -3.901 7.804 25.223", "Si -3.907 9.734 26.587", "Si -1.980 5.889 27.938", "Si -1.984 7.817 29.293", "Si -0.076 3.975 30.679", "Si 1.888 3.897 18.406", "Si -3.888 3.912 19.769", "Si -3.894 5.842 21.131", "Si -1.970 2.010 22.496", "Si -1.975 3.941 23.858", "Si -3.901 11.655 25.224", "Si -0.056 2.039 26.585", "Si -1.983 9.752 27.949", "Si -5.843 3.988 29.313", "Si -0.067 7.832 30.660", "Si 1.888 7.747 18.406", "Si -3.889 7.762 19.769", "Si -3.894 9.693 21.131", "Si -1.971 5.859 22.494", "Si -1.977 7.789 23.856", "Si -0.049 3.956 25.219", "Si -0.053 5.887 26.580", "Si -5.833 5.908 27.951", "Si 1.858 3.991 29.317", "Si -3.919 4.009 30.668", "Si -1.962 3.897 18.406", "Si 3.811 7.763 19.769", "Si -0.044 1.994 21.132", "Si -1.971 9.708 22.494", "Si -5.827 3.938 23.857", "Si -0.054 7.805 25.218", "Si -0.060 9.735 26.581", "Si 1.866 5.907 27.951", "Si 1.868 7.839 29.316", "Si -3.901 7.861 30.658", "Si -1.962 7.747 18.406", "Si -0.039 3.913 19.769", "Si -0.043 5.843 21.133", "Si -5.820 5.858 22.494", "Si -5.823 7.788 23.857", "Si -3.904 3.954 25.218", "Si -3.909 5.882 26.583", "Si -1.987 2.049 27.942", "Si -1.992 3.972 29.307", "Si 3.789 7.860 30.692", "Si -0.081 5.906 32.022", "Si -5.803 5.953 33.459", "Si -5.824 7.869 34.854", "Si -3.797 4.076 36.295", "Si -3.052 6.071 37.641", "Si -0.087 9.771 32.000", "Si 1.863 5.856 33.348", "Si 1.805 7.771 34.648", "Si -3.847 7.993 36.231", "S -3.967 9.995 37.278", "Si -3.927 5.954 32.023", "Si -2.049 2.069 33.375", "Si -2.055 4.048 34.670", "Si 3.725 7.911 35.961", "Si -0.729 2.068 37.272", "Si -3.891 9.780 32.036", "Si -2.015 5.992 33.378", "Si -1.972 7.933 34.764", "Si -0.176 3.979 36.025", "Si -0.631 5.883 37.326", "Si -0.060 2.077 32.089", "Si -1.968 9.852 33.420", "Si -5.751 4.060 34.862", "Si -0.045 7.837 36.107", "Si -3.142 2.019 37.327", "Ti -3.307 10.909 39.911", "N -3.289 6.153 39.462", "Ti -4.228 9.035 41.985", "N -4.216 4.225 41.904", "Ti -5.182 7.123 44.027", "N -1.332 10.012 44.073", "Ti -2.269 8.157 39.957", "N -2.255 3.315 39.899", "Ti -3.231 6.121 41.933", "N 0.599 9.051 41.953", "Ti -4.229 4.241 44.022", "N -0.368 7.127 44.065", "Ti 0.593 9.015 39.860", "N 0.631 4.196 39.862", "Ti -0.372 7.107 41.954", "N -0.368 2.294 41.954", "Ti -1.328 5.201 44.057", "N 2.516 8.084 44.080", "Ti 1.587 6.184 39.934", "N -6.136 5.156 39.825", "Ti 0.557 4.193 41.965", "N -3.264 10.959 41.937", "Ti -0.364 2.296 44.061", "N -4.222 9.045 44.078", "Ti -5.237 7.156 39.951", "N -1.362 9.995 39.868", "Ti -6.151 5.178 41.955", "N -2.294 8.075 41.937", "Ti -3.260 10.965 44.049", "N -3.254 6.157 44.038", "Ti -4.299 4.141 39.898", "N -0.363 7.187 39.901", "Ti -1.297 10.001 41.962", "N -1.323 5.196 41.916", "Ti -2.295 8.084 44.028", "N -2.293 3.276 44.061", "Ti -1.177 5.123 39.830", "N 2.506 8.046 39.870", "Ti -2.271 3.277 41.927", "N 1.555 6.154 41.934", "Ti 0.596 9.061 44.076", "N 0.594 4.236 44.075", "Ti -0.328 2.210 39.852", "N -4.235 8.986 39.923", "Ti 2.506 8.122 41.980", "N -5.179 7.101 41.931", "Ti 1.557 6.166 44.052", "N -6.145 5.196 44.065", "Ti -6.143 5.202 46.172", "N -2.295 8.091 46.148", "Ti -3.257 10.987 48.258", "N -3.260 6.174 48.268", "Ti -4.224 9.069 50.372", "N -4.224 4.257 50.373", "Ti -5.188 7.151 52.482", "N -1.338 10.038 52.482", "Ti -6.150 5.226 54.584", "N -2.300 8.113 54.584", "Ti -1.333 10.019 46.181", "N -1.333 5.205 46.154", "Ti -2.296 8.101 48.263", "N -2.299 3.290 48.280", "Ti -3.261 6.180 50.357", "N 0.588 9.068 50.370", "Ti -4.225 4.263 52.482", "N -0.376 7.151 52.482", "Ti -1.338 10.038 54.584", "N -1.338 5.226 54.584", "Ti -2.295 3.290 46.169", "N 1.552 6.169 46.156", "Ti 0.587 9.062 48.253", "N 0.590 4.250 48.276", "Ti -0.374 7.142 50.375", "N -0.373 2.332 50.373", "Ti -1.338 5.226 52.482", "N 2.512 8.113 52.482", "Ti -2.300 3.301 54.584", "N 1.549 6.188 54.584", "Ti 2.515 8.093 46.173", "N -5.182 7.128 46.147", "Ti 1.553 6.176 48.261", "N -6.144 5.213 48.276", "Ti 0.587 4.255 50.369", "N -3.261 10.993 50.372", "Ti -0.376 2.339 52.482", "N -4.225 9.076 52.482", "Ti 2.512 8.113 54.584", "N -5.188 7.151 54.584", "Ti -4.220 9.052 46.170", "N -4.219 4.243 46.144", "Ti -5.188 7.135 48.262", "N -1.335 10.025 48.277", "Ti -6.149 5.219 50.370", "N -2.300 8.106 50.374", "Ti -3.263 11.000 52.482", "N -3.263 6.188 52.482", "Ti -4.225 9.076 54.584", "N -4.225 4.264 54.584", "Ti -3.263 6.170 46.179", "N 0.592 9.057 46.164", "Ti -4.222 4.248 48.261", "N -0.375 7.137 48.279", "Ti -1.335 10.031 50.367", "N -1.337 5.219 50.370", "Ti -2.300 8.113 52.482", "N -2.300 3.301 52.482", "Ti -3.263 6.188 54.584", "N 0.587 9.076 54.584", "Ti -0.374 7.126 46.169", "N -0.372 2.318 46.163", "Ti -1.333 5.212 48.253", "N 2.515 8.100 48.278", "Ti -2.298 3.294 50.377", "N 1.551 6.181 50.373", "Ti 0.587 9.076 52.482", "N 0.587 4.263 52.482", "Ti -0.376 7.151 54.584", "N -0.376 2.339 54.584", "Ti 0.596 4.239 46.177", "N -3.259 10.980 46.155", "Ti -0.373 2.324 48.261", "N -4.221 9.059 48.276", "Ti 2.513 8.108 50.375", "N -5.186 7.144 50.373", "Ti 1.549 6.188 52.482", "N -6.150 5.226 52.482", "Ti 0.587 4.264 54.584", "N -3.263 11.000 54.584"]}, "notes_on_the_results": {"warnings": ["In r²SCAN the segregation energy from Si changes by +0.22 eV at the lower density, so the main value isn't a lone dopant's."]}, "run_times": ["r²SCAN relaxation in our DFT code, 27 runs (253 to 254 atoms): 632 to 1,908 s each on 16 vCPUs (AMD EPYC).", "search of the dopant's sites with the learned potential PET-MAD (253 atoms): 1,089 s on 16 vCPUs (AMD EPYC).", "r²SCAN single point in our DFT code, 9 runs (2 to 253 atoms): 3 to 182 s each on 16 vCPUs (AMD EPYC).", "r²SCAN single point in our DFT code, 12 runs (253 to 506 atoms): 479 to 599 s each on 32 vCPUs (AMD EPYC).", "HSE06 single point in our DFT code, 8 runs (253 atoms): 281 to 390 s each on 32 vCPUs (AMD EPYC).", "r²SCAN relaxation in our DFT code, 4 runs (506 atoms): 919 to 1,141 s each on 32 vCPUs (AMD EPYC).", "run in our DFT code that needed a larger machine, 3 runs (506 atoms): 1,214 to 1,381 s each on 32 vCPUs (AMD EPYC).", "r²SCAN single point in our DFT code, 3 runs (506 atoms): 994 to 1,132 s each on 60 vCPUs (Intel Xeon).", "run in our DFT code that needed a larger machine (506 atoms): 1,469 s on 60 vCPUs (Intel Xeon).", "r²SCAN band edges of a bulk crystal in our DFT code, 2 runs (2 atoms): 5 s each on 16 vCPUs (AMD EPYC).", "HSE06 band edges of a bulk crystal in our DFT code (2 atoms): 7 s on 16 vCPUs (AMD EPYC)."]}